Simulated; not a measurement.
{"material": "VB₂ on GaAs(001)", "family": "metallic compounds on III–V and II–VI semiconductors", "design": {"semiconductor": "GaAs", "face": "(001)", "contact": "VB2"}, "name": "VB₂ on GaAs(001)", "semiconductor": "GaAs", "semiconductor_face": "(001)", "contact": "VB2", "contact_structure": "relaxed from COD 2107290", "contact_space_group": "P6/mmm", "spin": "none, so any magnetic order is left out", "terminating_element": null, "segregated_element": null, "method": "Periodic cells of alternating semiconductor and contact, each with two interfaces and its own orientation of the contact, which takes the strain. The learned potential PET-MAD chose each cell's endings and arrangement. Our DFT code then relaxed all but the semiconductor's middle in r²SCAN (PAW, 480 eV). A barrier joins r²SCAN's Fermi level to the bulk's HSE06 band edges through the electrostatic potential in that middle, with spin–orbit coupling in the valence edge. It and the interface energy are means of the cell's two interfaces. The interface energy is against the bulk semiconductor and the strained contact, whose strain energy is the learned potential's, at the chemical potentials given, which are in the middle of any range that is left free, and against the pure element for any added atoms. That with no reservoir has each cell at the potentials that favour it least, of those that the two crystals allow. A relaxation has settled once its forces are under 0.12 eV/Å and the next step promises under 0.03 eV, or once they are under 0.35 eV/Å and two steps have gained under 0.03 eV.", "check_against_measurements": {"summary": "This method failed its comparison with measurements on such contacts. Against 47 published barriers of cleanly laid contacts on III–V crystals, nearly all pure metals and two on an antimony-covered face, it was 0.30 eV off (root mean square), and 0.19 eV too low on average. The difference between two contacts on one crystal was 0.22 eV off, which is worse than the 0.17 eV of predicting none, though the difference between two semiconductors under one metal did beat that. These compounds, the ordered alloys and interface energies are unchecked. So these values are this method's, and aren't known to be a real contact's.", "properties": {}}, "notes": ["arsenic's chemical potential is against its layers as r²SCAN relaxed them, which lie much further apart than in grey arsenic", "every interface is clean and at 0 K; the search lets the outer 3 to 4 Å of each crystal mix, which for a reactive metal can take up most or all of the contact, as that may be only 11 Å thick", "the search is short and can miss the lowest arrangement, and the barriers have no image lowering or band bending", "the k-mesh is shifted to leave out the zone's centre, so states at a band's very edge aren't sampled; a negative barrier means that the Fermi level lies in the band, and its size is rough", "VASP supplied the band edges' small steps from the k-mesh to the true extrema, and the spin–orbit shift"], "caution": "Some of these results are doubtful; see the notes after them.", "electron_barrier_eV": 0.73, "hole_barrier_eV": 0.49, "hse06_band_gap_eV": 1.23, "interface_energy_J_per_m2": 1.98, "interface_energy_with_no_reservoir_J_per_m2": 2.61, "values_are": "means over the cells", "cells_without_a_result": 0, "barrier_standard_error_eV": 0.16, "barrier_standard_error_is": "from the difference between a cell's two interfaces", "chemical_potentials_against_the_elements_eV": {"Ga": -0.45, "As": -0.45, "V": -1.16, "B": -0.58}, "cells": [{"contact_face": "(10-10)", "contact_strains_percent": [0.1, -0.8], "area_angstrom2": 80.4, "formula": "As41B90Ga37V54", "electron_barrier_eV": 0.82, "hole_barrier_eV": 0.41, "interface_energy_J_per_m2": 2.05, "rough_electron_barriers_at_the_semiconductors_upper_and_lower_faces_from_the_field_in_its_middle_eV": [0.9, 0.74], "k_mesh": [4, 4, 1], "largest_force_eV_per_angstrom": 0.053, "relaxation_settled": true, "thickest_mixed_layer_angstrom": 0.0, "contact_atoms": 144, "contact_atoms_over_3.6_angstrom_from_the_semiconductors": 94, "structure_from_the_learned_potential": {"lattice_angstrom": [[4.01, 8.019, 0.0], [-8.019, 4.01, 0.0], [-0.271, 2.744, 36.799]], "species": ["V", "V", "V", "V", "V", "V", "V", "V", "V", "B", "B", "B", "B", "B", "B", "B", "B", "B", "B", "B", "B", "B", "B", "B", "B", "B", "B", "V", "V", "V", "V", "V", "V", "V", "V", "V", "As", "As", "As", "As", "As", "Ga", "Ga", "Ga", "Ga", "Ga", "As", "As", "As", "As", "As", "Ga", "Ga", "Ga", "Ga", "Ga", "As", "As", "As", "As", "As", "Ga", "Ga", "Ga", "Ga", "Ga", "As", "As", "As", "As", "As", "Ga", "Ga", "Ga", "Ga", "Ga", "As", "As", "As", "As", "As", "Ga", "Ga", "Ga", "Ga", "Ga", "As", "As", "As", "As", "As", "Ga", "Ga", "Ga", "Ga", "Ga", "As", "As", "As", "As", "As", "Ga", "Ga", "Ga", "Ga", "Ga", "As", "As", "Ga", "Ga", "As", "As", "As", "As", "V", "V", "V", "V", "V", "V", "V", "V", "V", "B", "B", "B", "B", "B", "B", "B", "B", "B", "B", "B", "B", "B", "B", "B", "B", "B", "B", "V", "V", "V", "V", "V", "V", "V", "V", "V", "B", "B", "B", "B", "B", "B", "B", "B", "B", "B", "B", "B", "B", "B", "B", "B", "B", "B", "V", "V", "V", "V", "V", "V", "V", "V", "V", "B", "B", "B", "B", "B", "B", "B", "B", "B", "B", "B", "B", "B", "B", "B", "B", "B", "B", "V", "V", "V", "V", "V", "V", "V", "V", "V", "B", "B", "B", "B", "B", "B", "B", "B", "B", "B", "B", "B", "B", "B", "B", "B", "B", "B"], "cartesian_positions_angstrom": [[-0.739, 6.066, -15.716], [-4.749, 4.724, -15.722], [-2.069, 10.076, -15.712], [0.597, 2.047, -15.712], [1.931, 4.731, -15.714], [-3.408, 7.401, -15.714], [-2.069, 3.38, -15.702], [3.273, 7.394, -15.696], [0.602, 8.739, -15.691], [-5.418, 6.741, -14.859], [-2.74, 5.379, -14.839], [-0.08, 4.049, -14.829], [-6.758, 4.051, -14.832], [-1.401, 8.075, -14.819], [-4.076, 9.399, -14.82], [-4.066, 2.73, -14.81], [1.257, 6.752, -14.804], [-1.389, 1.367, -14.782], [-6.092, 5.392, -14.014], [-2.078, 6.733, -13.998], [0.587, 5.403, -13.981], [-0.733, 9.414, -13.969], [-3.393, 10.738, -13.968], [-4.748, 8.065, -13.921], [-0.72, 2.71, -13.888], [-3.403, 4.056, -13.884], [1.936, 8.06, -13.853], [-4.1, 6.052, -13.309], [1.281, 3.392, -13.288], [-1.399, 4.737, -13.243], [2.597, 6.036, -13.24], [-5.416, 3.399, -13.243], [-2.715, 2.065, -13.198], [-2.727, 8.77, -13.204], [-0.126, 7.394, -13.186], [-0.035, 0.657, -13.158], [-2.27, 6.68, -11.784], [-6.066, 5.499, -11.788], [0.623, 5.276, -11.737], [-0.557, 9.515, -11.649], [-3.862, 10.535, -11.393], [-2.026, 1.996, -10.598], [2.167, 6.012, -9.916], [-2.071, 10.021, -9.744], [-5.226, 5.976, -9.522], [-2.767, 6.0, -9.462], [1.967, 8.146, -8.744], [-1.996, 3.842, -8.691], [-5.974, 8.038, -8.485], [-2.06, 8.033, -8.357], [-5.976, 3.984, -8.37], [-0.042, 4.001, -7.175], [3.919, 8.063, -7.151], [0.063, 8.018, -7.134], [-3.909, 3.895, -7.068], [-4.052, 8.079, -6.955], [-3.986, 1.943, -5.639], [-3.996, 5.974, -5.678], [-4.034, 10.105, -5.644], [-0.014, 2.023, -5.702], [0.003, 6.0, -5.72], [2.005, 6.015, -4.253], [-2.005, 2.005, -4.253], [-2.005, 6.015, -4.253], [-2.005, 10.024, -4.253], [-6.015, 6.015, -4.253], [2.005, 8.019, -2.835], [-2.005, 4.01, -2.835], [-2.005, 8.019, -2.835], [-6.015, 4.01, -2.835], [2.005, 4.01, -2.835], [-4.01, 8.019, -1.418], [4.01, 8.019, -1.418], [0.0, 4.01, -1.418], [0.0, 8.019, -1.418], [-4.01, 4.01, -1.418], [-4.01, 10.024, 0.0], [0.0, 2.005, 0.0], [0.0, 6.015, 0.0], [-4.01, 2.005, 0.0], [-4.01, 6.015, 0.0], [-2.005, 6.015, 1.418], [-2.005, 10.024, 1.418], [-6.015, 6.015, 1.418], [2.005, 6.015, 1.418], [-2.005, 2.005, 1.418], [-2.005, 8.019, 2.835], [-6.015, 4.01, 2.835], [2.005, 4.01, 2.835], [2.005, 8.019, 2.835], [-2.005, 4.01, 2.835], [0.0, 4.01, 4.253], [0.0, 8.019, 4.253], [-4.01, 4.01, 4.253], [-4.01, 8.019, 4.253], [0.0, 0.0, 4.253], [0.028, 5.995, 5.615], [-4.092, 1.998, 5.727], [-3.978, 6.031, 5.801], [-3.986, 10.034, 5.66], [-0.054, 2.011, 5.718], [2.037, 5.366, 6.803], [-6.079, 6.888, 6.823], [-2.089, 2.355, 7.108], [-2.1, 9.702, 7.181], [-1.877, 6.159, 7.178], [-1.835, 4.237, 9.137], [-2.969, 8.076, 9.225], [-0.318, 6.76, 9.149], [-5.7, 9.5, 9.187], [-4.382, 12.039, 9.275], [1.038, 9.413, 9.322], [-6.741, 6.738, 9.306], [-5.643, 2.978, 9.309], [-1.038, 8.83, 10.847], [-0.984, 2.158, 10.822], [0.285, 4.74, 10.835], [-3.646, 3.448, 10.853], [-3.637, 10.125, 10.868], [-2.371, 6.132, 10.905], [-6.354, 4.803, 10.898], [1.645, 7.482, 10.892], [-4.986, 7.471, 10.909], [2.328, 5.461, 11.53], [-4.343, 5.462, 11.557], [-0.362, 6.798, 11.55], [-4.346, 12.145, 11.571], [0.993, 9.478, 11.621], [-1.677, 4.13, 11.626], [-1.66, 10.815, 11.638], [-3.006, 8.131, 11.644], [-7.013, 6.804, 11.629], [0.308, 8.134, 12.457], [-5.013, 10.801, 12.444], [-1.007, 5.469, 12.465], [-6.351, 8.148, 12.456], [-2.336, 2.785, 12.466], [0.322, 1.453, 12.459], [-2.335, 9.476, 12.481], [-5.0, 4.135, 12.472], [-3.678, 6.787, 12.494], [0.994, 6.13, 13.336], [2.332, 8.804, 13.344], [-3.008, 11.48, 13.353], [-1.677, 7.467, 13.359], [-4.348, 8.806, 13.355], [-0.336, 10.143, 13.363], [-3.007, 4.792, 13.365], [-5.686, 6.134, 13.361], [-0.34, 3.458, 13.359], [-6.354, 8.142, 14.203], [-3.681, 6.798, 14.221], [-1.003, 5.465, 14.209], [-7.692, 5.463, 14.206], [-5.013, 4.131, 14.212], [-2.34, 2.788, 14.212], [-5.018, 10.81, 14.194], [-2.342, 9.475, 14.218], [0.329, 8.134, 14.203], [-7.021, 6.801, 15.066], [-4.348, 5.463, 15.077], [-1.674, 4.128, 15.071], [-4.35, 12.146, 15.064], [-1.675, 10.814, 15.072], [1.0, 9.471, 15.068], [-5.687, 9.478, 15.061], [-3.012, 8.138, 15.072], [-0.336, 6.8, 15.068], [-6.354, 4.796, 15.934], [-3.679, 3.458, 15.936], [-1.007, 2.122, 15.933], [-3.681, 10.144, 15.932], [-1.005, 8.806, 15.935], [1.666, 7.469, 15.927], [-5.017, 7.47, 15.933], [-2.342, 6.132, 15.936], [0.329, 4.795, 15.932], [-7.022, 6.801, 16.791], [-4.347, 5.464, 16.797], [-1.675, 4.127, 16.795], [-4.349, 12.148, 16.789], [-1.674, 10.812, 16.795], [0.999, 9.474, 16.794], [-5.685, 9.476, 16.788], [-3.011, 8.138, 16.794], [-0.338, 6.801, 16.793], [-7.69, 5.465, 17.65], [-5.015, 4.128, 17.654], [-2.343, 2.792, 17.656], [-5.017, 10.813, 17.647], [-2.343, 9.476, 17.65], [0.33, 8.138, 17.652], [-6.354, 8.138, 17.647], [-3.679, 6.801, 17.652], [-1.008, 5.464, 17.654], [-3.011, 11.481, 18.507], [-0.337, 10.144, 18.512], [2.334, 8.808, 18.51], [-4.348, 8.807, 18.505], [-1.674, 7.469, 18.511], [0.995, 6.132, 18.507], [-5.685, 6.132, 18.508], [-3.01, 4.794, 18.517], [-0.341, 3.459, 18.509], [-7.693, 5.464, 19.374], [-5.011, 4.13, 19.379], [-2.342, 2.794, 19.384], [-5.016, 10.816, 19.368], [-2.344, 9.476, 19.373], [0.331, 8.14, 19.377], [-6.354, 8.137, 19.369], [-3.677, 6.798, 19.374], [-1.011, 5.46, 19.38], [-4.348, 12.147, 20.236], [-1.672, 10.814, 20.234], [0.996, 9.481, 20.246], [-5.686, 9.479, 20.218], [-3.012, 8.133, 20.229], [-0.342, 6.799, 20.233], [-7.026, 6.802, 20.227], [-4.342, 5.466, 20.242], [-1.674, 4.124, 20.26]]}, "structure_relaxed_in_r2scan": {"lattice_angstrom": [[4.01, 8.019, 0.0], [-8.019, 4.01, 0.0], [-0.304, 2.717, 36.869]], "species": ["V", "V", "V", "V", "V", "V", "V", "V", "V", "B", "B", "B", "B", "B", "B", "B", "B", "B", "B", "B", "B", "B", "B", "B", "B", "B", "B", "V", "V", "V", "V", "V", "V", "V", "V", "V", "As", "As", "As", "As", "As", "Ga", "Ga", "Ga", "Ga", "Ga", "As", "As", "As", "As", "As", "Ga", "Ga", "Ga", "Ga", "Ga", "As", "As", "As", "As", "As", "Ga", "Ga", "Ga", "Ga", "Ga", "As", "As", "As", "As", "As", "Ga", "Ga", "Ga", "Ga", "Ga", "As", "As", "As", "As", "As", "Ga", "Ga", "Ga", "Ga", "Ga", "As", "As", "As", "As", "As", "Ga", "Ga", "Ga", "Ga", "Ga", "As", "As", "As", "As", "As", "Ga", "Ga", "Ga", "Ga", "Ga", "As", "As", "Ga", "Ga", "As", "As", "As", "As", "V", "V", "V", "V", "V", "V", "V", "V", "V", "B", "B", "B", "B", "B", "B", "B", "B", "B", "B", "B", "B", "B", "B", "B", "B", "B", "B", "V", "V", "V", "V", "V", "V", "V", "V", "V", "B", "B", "B", "B", "B", "B", "B", "B", "B", "B", "B", "B", "B", "B", "B", "B", "B", "B", "V", "V", "V", "V", "V", "V", "V", "V", "V", "B", "B", "B", "B", "B", "B", "B", "B", "B", "B", "B", "B", "B", "B", "B", "B", "B", "B", "V", "V", "V", "V", "V", "V", "V", "V", "V", "B", "B", "B", "B", "B", "B", "B", "B", "B", "B", "B", "B", "B", "B", "B", "B", "B", "B"], "cartesian_positions_angstrom": [[-0.731, 6.069, -15.762], [-4.733, 4.722, -15.76], [-2.058, 10.078, -15.748], [0.604, 2.056, -15.757], [1.943, 4.728, -15.746], [-3.402, 7.403, -15.748], [-2.059, 3.382, -15.722], [3.279, 7.397, -15.725], [0.617, 8.733, -15.723], [-5.412, 6.742, -14.896], [-2.732, 5.386, -14.879], [-0.071, 4.055, -14.867], [-6.748, 4.058, -14.874], [-1.386, 8.079, -14.863], [-4.063, 9.402, -14.865], [-4.046, 2.728, -14.847], [1.262, 6.756, -14.864], [-1.375, 1.375, -14.824], [-6.087, 5.399, -14.04], [-2.061, 6.74, -14.037], [0.597, 5.411, -14.021], [-0.724, 9.418, -13.991], [-3.366, 10.743, -13.983], [-4.747, 8.064, -13.965], [-0.709, 2.717, -13.913], [-3.384, 4.061, -13.93], [1.948, 8.064, -13.911], [-4.089, 6.051, -13.334], [1.278, 3.395, -13.293], [-1.382, 4.766, -13.274], [2.612, 6.052, -13.307], [-5.389, 3.421, -13.295], [-2.695, 2.059, -13.224], [-2.736, 8.765, -13.231], [-0.096, 7.387, -13.222], [-0.025, 0.649, -13.182], [-2.276, 6.671, -11.794], [-6.058, 5.476, -11.799], [0.69, 5.331, -11.755], [-0.55, 9.572, -11.697], [-4.014, 10.48, -11.343], [-1.96, 1.974, -10.592], [2.13, 5.988, -9.782], [-2.12, 10.027, -9.807], [-5.202, 5.976, -9.542], [-2.738, 6.016, -9.468], [1.948, 8.159, -8.692], [-1.993, 3.846, -8.675], [-5.996, 7.997, -8.417], [-2.068, 8.067, -8.356], [-5.982, 3.973, -8.385], [-0.065, 3.995, -7.139], [3.923, 8.068, -7.146], [0.037, 8.032, -7.112], [-3.92, 3.891, -7.074], [-4.05, 8.076, -6.932], [-3.992, 1.953, -5.627], [-3.996, 5.964, -5.674], [-4.033, 10.113, -5.637], [-0.014, 2.018, -5.683], [-0.002, 6.007, -5.708], [2.005, 6.015, -4.253], [-2.005, 2.005, -4.253], [-2.005, 6.015, -4.253], [-2.005, 10.024, -4.253], [-6.015, 6.015, -4.253], [2.005, 8.019, -2.835], [-2.005, 4.01, -2.835], [-2.005, 8.019, -2.835], [-6.015, 4.01, -2.835], [2.005, 4.01, -2.835], [-4.01, 8.019, -1.418], [4.01, 8.019, -1.418], [0.0, 4.01, -1.418], [0.0, 8.019, -1.418], [-4.01, 4.01, -1.418], [-4.01, 10.024, 0.0], [0.0, 2.005, 0.0], [0.0, 6.015, 0.0], [-4.01, 2.005, 0.0], [-4.01, 6.015, 0.0], [-2.005, 6.015, 1.418], [-2.005, 10.024, 1.418], [-6.015, 6.015, 1.418], [2.005, 6.015, 1.418], [-2.005, 2.005, 1.418], [-2.005, 8.019, 2.835], [-6.015, 4.01, 2.835], [2.005, 4.01, 2.835], [2.005, 8.019, 2.835], [-2.005, 4.01, 2.835], [0.0, 4.01, 4.253], [0.0, 8.019, 4.253], [-4.01, 4.01, 4.253], [-4.01, 8.019, 4.253], [0.0, 0.0, 4.253], [0.053, 6.007, 5.602], [-3.976, 2.045, 5.674], [-3.898, 6.041, 5.816], [-3.922, 10.043, 5.646], [-0.021, 2.01, 5.708], [2.084, 5.391, 6.804], [-6.021, 6.898, 6.783], [-2.016, 2.42, 7.129], [-1.957, 9.495, 7.018], [-1.767, 6.9, 7.013], [-1.808, 4.126, 9.276], [-3.161, 8.026, 9.422], [-0.358, 6.65, 9.136], [-5.845, 9.559, 9.191], [-4.408, 11.982, 9.264], [0.972, 9.321, 9.303], [-6.786, 6.73, 9.312], [-5.683, 2.849, 9.268], [-1.064, 8.804, 10.88], [-1.024, 2.102, 10.854], [0.26, 4.69, 10.875], [-3.712, 3.394, 10.856], [-3.68, 10.118, 10.894], [-2.409, 6.082, 10.901], [-6.376, 4.746, 10.893], [1.628, 7.474, 10.927], [-5.051, 7.422, 10.934], [2.292, 5.425, 11.57], [-4.379, 5.428, 11.575], [-0.393, 6.757, 11.557], [-4.374, 12.112, 11.576], [0.958, 9.447, 11.615], [-1.714, 4.088, 11.615], [-1.708, 10.775, 11.621], [-3.044, 8.095, 11.626], [-7.058, 6.762, 11.624], [0.277, 8.104, 12.483], [-5.045, 10.774, 12.477], [-1.044, 5.433, 12.482], [-6.393, 8.111, 12.493], [-2.37, 2.753, 12.486], [0.296, 1.416, 12.482], [-2.374, 9.44, 12.501], [-5.041, 4.097, 12.491], [-3.71, 6.756, 12.509], [0.965, 6.103, 13.341], [2.301, 8.772, 13.354], [-3.046, 11.448, 13.355], [-1.703, 7.438, 13.364], [-4.378, 8.774, 13.362], [-0.368, 10.11, 13.362], [-3.042, 4.765, 13.358], [-5.71, 6.102, 13.358], [-0.375, 3.43, 13.374], [-6.384, 8.11, 14.222], [-3.709, 6.768, 14.231], [-1.036, 5.436, 14.219], [-7.724, 5.436, 14.221], [-5.044, 4.099, 14.224], [-2.369, 2.76, 14.225], [-5.044, 10.778, 14.214], [-2.373, 9.443, 14.23], [0.298, 8.104, 14.218], [-7.052, 6.772, 15.085], [-4.377, 5.434, 15.089], [-1.7, 4.097, 15.087], [-4.379, 12.118, 15.083], [-1.704, 10.783, 15.089], [0.97, 9.444, 15.085], [-5.714, 9.447, 15.082], [-3.039, 8.107, 15.091], [-0.367, 6.771, 15.084], [-6.381, 4.769, 15.96], [-3.708, 3.429, 15.957], [-1.035, 2.094, 15.957], [-3.707, 10.116, 15.956], [-1.031, 8.778, 15.956], [1.639, 7.442, 15.952], [-5.044, 7.438, 15.959], [-2.37, 6.099, 15.959], [0.303, 4.769, 15.959], [-7.048, 6.773, 16.81], [-4.372, 5.437, 16.811], [-1.699, 4.1, 16.811], [-4.375, 12.121, 16.806], [-1.699, 10.784, 16.812], [0.973, 9.448, 16.809], [-5.71, 9.448, 16.807], [-3.036, 8.109, 16.81], [-0.365, 6.773, 16.81], [-7.717, 5.438, 17.677], [-5.039, 4.101, 17.681], [-2.367, 2.765, 17.681], [-5.042, 10.785, 17.674], [-2.366, 9.447, 17.675], [0.305, 8.111, 17.676], [-6.38, 8.112, 17.672], [-3.703, 6.772, 17.677], [-1.033, 5.438, 17.679], [-3.037, 11.454, 18.529], [-0.36, 10.121, 18.529], [2.307, 8.78, 18.528], [-4.369, 8.78, 18.526], [-1.698, 7.441, 18.533], [0.973, 6.108, 18.535], [-5.708, 6.102, 18.53], [-3.034, 4.769, 18.54], [-0.368, 3.432, 18.531], [-7.714, 5.438, 19.401], [-5.036, 4.104, 19.405], [-2.365, 2.768, 19.409], [-5.04, 10.789, 19.396], [-2.364, 9.45, 19.398], [0.303, 8.114, 19.399], [-6.38, 8.112, 19.393], [-3.702, 6.772, 19.402], [-1.033, 5.435, 19.408], [-4.37, 12.122, 20.265], [-1.693, 10.789, 20.263], [0.972, 9.454, 20.266], [-5.708, 9.45, 20.25], [-3.034, 8.109, 20.258], [-0.367, 6.774, 20.265], [-7.048, 6.775, 20.259], [-4.366, 5.441, 20.274], [-1.697, 4.101, 20.288]]}}, {"contact_face": "(10-11)", "contact_strains_percent": [1.0, 0.7], "area_angstrom2": 96.5, "formula": "As49B112Ga48V56", "electron_barrier_eV": 0.65, "hole_barrier_eV": 0.58, "interface_energy_J_per_m2": 1.9, "rough_electron_barriers_at_the_semiconductors_upper_and_lower_faces_from_the_field_in_its_middle_eV": [0.96, 0.34], "k_mesh": [4, 2, 1], "largest_force_eV_per_angstrom": 0.093, "relaxation_settled": true, "thickest_mixed_layer_angstrom": 0.0, "contact_atoms": 168, "contact_atoms_over_3.6_angstrom_from_the_semiconductors": 120, "structure_from_the_learned_potential": {"lattice_angstrom": [[8.019, 0.0, 0.0], [0.0, 12.029, 0.0], [2.866, 2.255, 37.327]], "species": ["B", "B", "B", "B", "B", "B", "B", "B", "V", "V", "V", "V", "V", "V", "V", "V", "B", "B", "B", "B", "B", "B", "B", "B", "B", "B", "B", "B", "B", "B", "B", "B", "V", "V", "V", "V", "V", "V", "V", "V", "B", "B", "B", "B", "B", "B", "B", "B", "As", "As", "As", "As", "As", "As", "Ga", "Ga", "Ga", "Ga", "Ga", "Ga", "As", "As", "As", "As", "As", "As", "Ga", "Ga", "Ga", "Ga", "Ga", "Ga", "As", "As", "As", "As", "As", "As", "Ga", "Ga", "Ga", "Ga", "Ga", "Ga", "As", "As", "As", "As", "As", "As", "Ga", "Ga", "Ga", "Ga", "Ga", "Ga", "As", "As", "As", "As", "As", "As", "Ga", "Ga", "Ga", "Ga", "Ga", "Ga", "As", "As", "As", "As", "As", "As", "Ga", "Ga", "Ga", "Ga", "Ga", "Ga", "As", "As", "As", "As", "As", "As", "Ga", "Ga", "Ga", "Ga", "Ga", "Ga", "As", "As", "As", "As", "As", "As", "Ga", "Ga", "Ga", "Ga", "Ga", "Ga", "As", "B", "B", "B", "B", "B", "B", "B", "B", "V", "V", "V", "V", "V", "V", "V", "V", "B", "B", "B", "B", "B", "B", "B", "B", "B", "B", "B", "B", "B", "B", "B", "B", "V", "V", "V", "V", "V", "V", "V", "V", "B", "B", "B", "B", "B", "B", "B", "B", "B", "B", "B", "B", "B", "B", "B", "B", "V", "V", "V", "V", "V", "V", "V", "V", "B", "B", "B", "B", "B", "B", "B", "B", "B", "B", "B", "B", "B", "B", "B", "B", "V", "V", "V", "V", "V", "V", "V", "V", "B", "B", "B", "B", "B", "B", "B", "B", "B", "B", "B", "B", "B", "B", "B", "B", "V", "V", "V", "V", "V", "V", "V", "V", "B", "B", "B", "B", "B", "B", "B", "B"], "cartesian_positions_angstrom": [[7.511, 5.259, -15.712], [3.501, 6.761, -15.712], [3.5, 9.77, -15.702], [7.509, 2.249, -15.702], [7.518, 11.275, -15.666], [3.508, 0.745, -15.665], [7.524, 8.267, -15.667], [3.514, 3.753, -15.667], [1.222, 3.755, -15.409], [5.232, 8.264, -15.409], [5.223, 5.262, -15.388], [1.213, 6.757, -15.389], [1.215, 0.751, -15.367], [5.225, 11.267, -15.367], [5.221, 2.248, -15.366], [1.212, 9.771, -15.366], [6.932, 3.757, -15.049], [2.923, 8.262, -15.049], [6.955, 6.757, -15.036], [2.945, 5.263, -15.036], [2.932, 11.266, -15.016], [6.942, 0.753, -15.016], [2.949, 2.25, -15.009], [6.959, 9.769, -15.009], [1.853, 5.253, -13.641], [5.864, 6.768, -13.64], [5.864, 9.752, -13.628], [1.855, 2.268, -13.628], [5.863, 0.74, -13.598], [1.854, 11.279, -13.599], [1.881, 8.26, -13.576], [5.89, 3.76, -13.576], [7.602, 5.238, -13.534], [3.593, 6.782, -13.535], [3.594, 9.73, -13.528], [7.604, 2.289, -13.528], [3.575, 0.716, -13.421], [7.586, 11.304, -13.423], [7.586, 8.238, -13.405], [3.577, 3.782, -13.406], [5.247, 8.257, -13.144], [1.237, 3.762, -13.144], [5.317, 5.269, -13.077], [1.306, 6.75, -13.075], [1.317, 9.768, -13.057], [5.326, 2.251, -13.056], [1.298, 0.77, -13.041], [5.308, 11.249, -13.038], [7.988, 6.382, -11.402], [3.978, 5.634, -11.404], [7.97, 9.843, -11.394], [3.957, 2.176, -11.394], [4.017, 10.741, -11.352], [0.006, 1.272, -11.351], [1.94, 5.987, -9.957], [5.949, 6.026, -9.957], [5.971, 1.899, -9.94], [1.963, 10.117, -9.937], [5.927, 10.07, -9.914], [1.913, 1.946, -9.913], [6.096, 3.977, -8.591], [2.085, 8.037, -8.592], [1.953, 3.988, -8.542], [5.962, 8.026, -8.544], [6.023, 12.013, -8.436], [2.014, 0.004, -8.433], [4.033, 3.992, -7.17], [0.023, 8.033, -7.17], [0.002, 4.014, -7.065], [4.011, 8.011, -7.066], [0.009, 0.013, -7.033], [4.02, 12.012, -7.032], [4.012, 2.02, -5.688], [4.011, 5.98, -5.701], [4.009, 10.004, -5.654], [8.018, 2.019, -5.654], [8.02, 6.044, -5.702], [8.022, 10.004, -5.688], [6.015, 10.024, -4.253], [6.015, 2.005, -4.253], [6.015, 6.015, -4.253], [2.005, 10.024, -4.253], [2.005, 2.005, -4.253], [2.005, 6.015, -4.253], [6.015, 0.0, -2.835], [6.015, 4.01, -2.835], [6.015, 8.019, -2.835], [2.005, 12.029, -2.835], [2.005, 4.01, -2.835], [2.005, 8.019, -2.835], [0.0, 8.019, -1.418], [0.0, 0.0, -1.418], [0.0, 4.01, -1.418], [4.01, 8.019, -1.418], [4.01, 0.0, -1.418], [4.01, 4.01, -1.418], [0.0, 10.024, 0.0], [0.0, 2.005, 0.0], [0.0, 6.015, 0.0], [4.01, 10.024, 0.0], [4.01, 2.005, 0.0], [4.01, 6.015, 0.0], [2.005, 6.015, 1.418], [2.005, 10.024, 1.418], [2.005, 2.005, 1.418], [6.015, 6.015, 1.418], [6.015, 10.024, 1.418], [6.015, 2.005, 1.418], [2.005, 8.019, 2.835], [2.005, 12.029, 2.835], [2.005, 4.01, 2.835], [6.015, 8.019, 2.835], [6.015, 12.029, 2.835], [6.015, 4.01, 2.835], [4.01, 4.01, 4.253], [4.01, 8.019, 4.253], [4.01, 0.0, 4.253], [8.019, 4.01, 4.253], [8.019, 8.019, 4.253], [8.019, 0.0, 4.253], [3.999, 6.018, 5.659], [4.005, 10.015, 5.693], [4.008, 2.01, 5.692], [8.023, 6.022, 5.733], [8.025, 10.031, 5.624], [8.042, 1.989, 5.639], [6.066, 2.014, 7.052], [6.069, 10.022, 7.057], [1.952, 10.014, 7.082], [1.976, 1.964, 7.109], [5.949, 6.032, 7.118], [2.063, 6.042, 7.144], [5.938, 0.014, 8.48], [6.062, 3.967, 8.511], [1.966, 3.967, 8.535], [1.915, 11.985, 8.533], [6.054, 8.083, 8.541], [2.037, 8.085, 8.607], [4.017, 3.605, 9.892], [3.951, 11.72, 9.917], [0.012, 7.429, 9.928], [-0.001, 4.627, 9.933], [7.842, 11.99, 9.955], [4.098, 8.854, 9.958], [3.953, 6.102, 10.288], [2.695, 6.013, 11.82], [2.8, 3.014, 11.854], [6.852, 10.535, 11.86], [6.838, 1.48, 11.859], [2.798, -0.001, 11.863], [6.818, 7.526, 11.888], [6.811, 4.491, 11.889], [2.771, 8.999, 11.899], [4.477, 10.494, 12.223], [0.436, 6.009, 12.252], [4.49, 1.5, 12.265], [0.48, 3.001, 12.292], [4.504, 7.508, 12.301], [0.479, 9.016, 12.303], [4.506, 4.513, 12.308], [0.466, 12.024, 12.321], [6.212, 2.984, 12.328], [2.191, 1.504, 12.323], [6.216, 9.031, 12.329], [2.178, 10.52, 12.344], [6.193, 12.021, 12.365], [6.209, 6.008, 12.386], [2.18, 4.496, 12.397], [2.176, 7.52, 12.417], [5.12, 12.019, 13.785], [5.136, 2.994, 13.797], [5.136, 9.026, 13.796], [1.128, 1.503, 13.802], [1.111, 4.505, 13.804], [5.132, 6.01, 13.813], [1.124, 10.521, 13.811], [1.106, 7.511, 13.815], [2.839, 6.008, 14.146], [2.85, 12.022, 14.154], [2.85, 3.006, 14.158], [6.847, 10.527, 14.162], [6.851, 1.49, 14.163], [6.852, 4.504, 14.164], [6.849, 7.514, 14.166], [2.847, 9.015, 14.165], [4.558, 1.495, 14.45], [4.558, 10.52, 14.454], [0.546, 3.0, 14.46], [0.544, 9.018, 14.466], [0.547, 6.006, 14.467], [4.563, 7.517, 14.474], [4.564, 4.502, 14.475], [0.556, 12.027, 14.475], [7.439, 3.0, 15.773], [3.431, 1.498, 15.767], [7.437, 6.008, 15.773], [3.426, 4.504, 15.77], [7.436, 9.018, 15.773], [3.426, 7.513, 15.77], [7.439, 12.026, 15.774], [3.431, 10.522, 15.768], [5.154, 6.008, 16.107], [1.149, 4.504, 16.107], [5.159, 9.018, 16.104], [1.147, 7.512, 16.108], [5.158, 12.024, 16.102], [1.15, 10.522, 16.106], [5.161, 3.0, 16.106], [1.153, 1.498, 16.107], [6.878, 4.503, 16.424], [2.869, 3.0, 16.42], [6.878, 7.512, 16.423], [2.866, 6.008, 16.419], [6.878, 10.522, 16.422], [2.869, 9.018, 16.421], [6.878, 1.498, 16.423], [2.871, 12.025, 16.42], [5.748, 4.503, 17.729], [1.739, 3.001, 17.728], [5.746, 7.513, 17.726], [1.736, 6.008, 17.724], [5.745, 10.523, 17.724], [1.738, 9.018, 17.725], [5.747, 1.499, 17.728], [1.74, 12.026, 17.728], [3.462, 7.512, 18.048], [7.47, 6.007, 18.052], [3.461, 10.522, 18.052], [7.472, 9.017, 18.048], [3.463, 1.499, 18.055], [7.472, 12.026, 18.053], [3.462, 4.503, 18.052], [7.473, 3.0, 18.056], [5.187, 6.007, 18.376], [1.173, 4.503, 18.379], [5.184, 9.018, 18.374], [1.175, 7.512, 18.375], [5.182, 12.026, 18.377], [1.178, 10.523, 18.375], [5.186, 3.001, 18.381], [1.177, 1.499, 18.382], [4.054, 6.008, 19.673], [0.043, 4.504, 19.689], [4.053, 9.02, 19.678], [0.043, 7.51, 19.679], [4.053, 12.026, 19.688], [0.044, 10.523, 19.673], [4.056, 3.0, 19.688], [0.046, 1.501, 19.688], [1.766, 9.018, 19.994], [5.775, 7.511, 19.994], [1.767, 12.025, 20.007], [5.773, 10.522, 19.991], [1.766, 3.001, 20.006], [5.776, 1.498, 20.006], [1.763, 6.006, 19.991], [5.777, 4.503, 20.008], [3.494, 7.514, 20.319], [7.5, 6.007, 20.338], [3.491, 10.522, 20.338], [7.503, 9.016, 20.319], [3.492, 1.499, 20.345], [7.503, 12.026, 20.327], [3.493, 4.503, 20.326], [7.501, 3.001, 20.345]]}, "structure_relaxed_in_r2scan": {"lattice_angstrom": [[8.019, 0.0, 0.0], [0.0, 12.029, 0.0], [2.726, 2.253, 37.32]], "species": ["B", "B", "B", "B", "B", "B", "B", "B", "V", "V", "V", "V", "V", "V", "V", "V", "B", "B", "B", "B", "B", "B", "B", "B", "B", "B", "B", "B", "B", "B", "B", "B", "V", "V", "V", "V", "V", "V", "V", "V", "B", "B", "B", "B", "B", "B", "B", "B", "As", "As", "As", "As", "As", "As", "Ga", "Ga", "Ga", "Ga", "Ga", "Ga", "As", "As", "As", "As", "As", "As", "Ga", "Ga", "Ga", "Ga", "Ga", "Ga", "As", "As", "As", "As", "As", "As", "Ga", "Ga", "Ga", "Ga", "Ga", "Ga", "As", "As", "As", "As", "As", "As", "Ga", "Ga", "Ga", "Ga", "Ga", "Ga", "As", "As", "As", "As", "As", "As", "Ga", "Ga", "Ga", "Ga", "Ga", "Ga", "As", "As", "As", "As", "As", "As", "Ga", "Ga", "Ga", "Ga", "Ga", "Ga", "As", "As", "As", "As", "As", "As", "Ga", "Ga", "Ga", "Ga", "Ga", "Ga", "As", "As", "As", "As", "As", "As", "Ga", "Ga", "Ga", "Ga", "Ga", "Ga", "As", "B", "B", "B", "B", "B", "B", "B", "B", "V", "V", "V", "V", "V", "V", "V", "V", "B", "B", "B", "B", "B", "B", "B", "B", "B", "B", "B", "B", "B", "B", "B", "B", "V", "V", "V", "V", "V", "V", "V", "V", "B", "B", "B", "B", "B", "B", "B", "B", "B", "B", "B", "B", "B", "B", "B", "B", "V", "V", "V", "V", "V", "V", "V", "V", "B", "B", "B", "B", "B", "B", "B", "B", "B", "B", "B", "B", "B", "B", "B", "B", "V", "V", "V", "V", "V", "V", "V", "V", "B", "B", "B", "B", "B", "B", "B", "B", "B", "B", "B", "B", "B", "B", "B", "B", "V", "V", "V", "V", "V", "V", "V", "V", "B", "B", "B", "B", "B", "B", "B", "B"], "cartesian_positions_angstrom": [[7.528, 5.262, -15.71], [3.519, 6.771, -15.71], [3.52, 9.773, -15.703], [7.53, 2.259, -15.704], [7.536, 11.281, -15.671], [3.527, 0.75, -15.67], [7.539, 8.271, -15.676], [3.53, 3.761, -15.676], [1.238, 3.76, -15.396], [5.248, 8.273, -15.399], [5.236, 5.258, -15.381], [1.227, 6.776, -15.382], [1.233, 0.748, -15.362], [5.243, 11.284, -15.365], [5.228, 2.254, -15.351], [1.218, 9.777, -15.353], [6.945, 3.763, -15.05], [2.935, 8.269, -15.048], [6.969, 6.759, -15.03], [2.959, 5.273, -15.03], [2.95, 11.267, -15.017], [6.96, 0.765, -15.018], [2.953, 2.258, -15.014], [6.963, 9.775, -15.013], [1.863, 5.253, -13.64], [5.872, 6.78, -13.641], [5.869, 9.757, -13.631], [1.86, 2.275, -13.63], [5.873, 0.744, -13.611], [1.863, 11.288, -13.611], [1.899, 8.268, -13.568], [5.91, 3.764, -13.567], [7.605, 5.252, -13.537], [3.596, 6.78, -13.537], [3.596, 9.743, -13.536], [7.603, 2.29, -13.536], [3.574, 0.731, -13.433], [7.584, 11.3, -13.434], [7.589, 8.256, -13.424], [3.579, 3.776, -13.424], [5.254, 8.265, -13.139], [1.244, 3.767, -13.141], [5.325, 5.274, -13.109], [1.315, 6.758, -13.106], [1.318, 9.777, -13.083], [5.327, 2.255, -13.086], [1.306, 0.775, -13.074], [5.315, 11.256, -13.076], [8.002, 6.375, -11.378], [3.991, 5.656, -11.379], [7.973, 9.821, -11.37], [3.963, 2.214, -11.371], [4.016, 10.786, -11.338], [0.007, 1.25, -11.339], [1.956, 5.978, -9.967], [5.964, 6.052, -9.968], [5.985, 1.909, -9.959], [1.978, 10.121, -9.959], [5.928, 10.098, -9.938], [1.921, 1.931, -9.939], [6.098, 3.991, -8.6], [2.087, 8.039, -8.6], [1.94, 3.976, -8.543], [5.95, 8.053, -8.543], [6.019, 12.026, -8.428], [2.009, 0.004, -8.428], [4.027, 3.988, -7.185], [0.017, 8.041, -7.185], [-0.008, 4.015, -7.065], [4.002, 8.015, -7.065], [0.003, 0.023, -7.031], [4.013, 12.007, -7.031], [4.013, 2.022, -5.687], [4.011, 5.979, -5.704], [4.008, 10.005, -5.645], [8.017, 2.025, -5.645], [8.021, 6.05, -5.704], [8.022, 10.008, -5.687], [6.015, 10.024, -4.253], [6.015, 2.005, -4.253], [6.015, 6.015, -4.253], [2.005, 10.024, -4.253], [2.005, 2.005, -4.253], [2.005, 6.015, -4.253], [6.015, 0.0, -2.835], [6.015, 4.01, -2.835], [6.015, 8.019, -2.835], [2.005, 12.029, -2.835], [2.005, 4.01, -2.835], [2.005, 8.019, -2.835], [0.0, 8.019, -1.418], [0.0, 0.0, -1.418], [0.0, 4.01, -1.418], [4.01, 8.019, -1.418], [4.01, 0.0, -1.418], [4.01, 4.01, -1.418], [0.0, 10.024, 0.0], [0.0, 2.005, 0.0], [0.0, 6.015, 0.0], [4.01, 10.024, 0.0], [4.01, 2.005, 0.0], [4.01, 6.015, 0.0], [2.005, 6.015, 1.418], [2.005, 10.024, 1.418], [2.005, 2.005, 1.418], [6.015, 6.015, 1.418], [6.015, 10.024, 1.418], [6.015, 2.005, 1.418], [2.005, 8.019, 2.835], [2.005, 12.029, 2.835], [2.005, 4.01, 2.835], [6.015, 8.019, 2.835], [6.015, 12.029, 2.835], [6.015, 4.01, 2.835], [4.01, 4.01, 4.253], [4.01, 8.019, 4.253], [4.01, 0.0, 4.253], [8.019, 4.01, 4.253], [8.019, 8.019, 4.253], [8.019, 0.0, 4.253], [4.0, 6.014, 5.656], [4.025, 10.01, 5.684], [4.024, 2.017, 5.684], [8.021, 6.015, 5.74], [8.048, 10.032, 5.625], [8.048, 1.997, 5.625], [6.086, 2.011, 7.052], [6.085, 10.016, 7.053], [1.986, 10.014, 7.086], [1.986, 2.011, 7.087], [5.941, 6.012, 7.141], [2.071, 6.015, 7.17], [6.005, 0.002, 8.453], [6.044, 3.947, 8.533], [2.026, 3.952, 8.595], [2.029, 12.028, 8.477], [6.042, 8.078, 8.533], [2.037, 8.076, 8.598], [4.08, 3.281, 9.987], [4.046, 12.012, 9.964], [0.007, 7.42, 9.924], [0.003, 4.613, 9.927], [7.996, 12.021, 9.866], [4.096, 8.803, 9.985], [3.925, 6.015, 10.264], [2.613, 6.013, 11.793], [2.675, 3.018, 11.871], [6.731, 10.538, 11.847], [6.73, 1.492, 11.851], [2.678, 0.002, 11.854], [6.719, 7.524, 11.866], [6.719, 4.502, 11.87], [2.671, 9.009, 11.87], [4.378, 10.51, 12.212], [0.343, 6.012, 12.238], [4.378, 1.52, 12.222], [0.369, 3.006, 12.29], [4.388, 7.495, 12.297], [0.37, 9.022, 12.289], [4.39, 4.529, 12.304], [0.355, 12.032, 12.29], [6.105, 2.997, 12.286], [2.078, 1.508, 12.314], [6.106, 9.031, 12.28], [2.076, 10.521, 12.306], [6.094, 12.029, 12.336], [6.109, 6.014, 12.347], [2.077, 4.504, 12.379], [2.078, 7.524, 12.378], [5.008, 12.029, 13.758], [5.03, 3.003, 13.768], [5.03, 9.026, 13.763], [1.022, 1.505, 13.788], [1.005, 4.51, 13.788], [5.03, 6.014, 13.792], [1.022, 10.526, 13.785], [1.005, 7.518, 13.787], [2.731, 6.014, 14.111], [2.734, 12.033, 14.133], [2.742, 3.009, 14.146], [6.735, 10.537, 14.151], [6.734, 1.493, 14.153], [6.75, 4.514, 14.146], [6.749, 7.514, 14.144], [2.739, 9.018, 14.147], [4.447, 1.504, 14.424], [4.444, 10.524, 14.416], [0.436, 3.003, 14.44], [0.435, 9.026, 14.436], [0.44, 6.014, 14.449], [4.459, 7.524, 14.452], [4.459, 4.505, 14.456], [0.442, 12.029, 14.444], [7.332, 3.005, 15.757], [3.325, 1.503, 15.752], [7.33, 6.014, 15.756], [3.319, 4.513, 15.751], [7.331, 9.023, 15.752], [3.319, 7.515, 15.749], [7.331, 12.029, 15.753], [3.326, 10.526, 15.749], [5.047, 6.012, 16.093], [1.039, 4.507, 16.099], [5.049, 9.025, 16.094], [1.038, 7.52, 16.095], [5.044, 12.03, 16.09], [1.037, 10.523, 16.102], [5.05, 3.006, 16.1], [1.04, 1.507, 16.106], [6.767, 4.509, 16.404], [2.757, 3.005, 16.4], [6.768, 7.519, 16.402], [2.761, 6.014, 16.405], [6.765, 10.526, 16.397], [2.757, 9.024, 16.396], [6.766, 1.503, 16.4], [2.758, 12.029, 16.393], [5.632, 4.508, 17.711], [1.623, 3.006, 17.711], [5.629, 7.52, 17.705], [1.619, 6.013, 17.703], [5.629, 10.527, 17.702], [1.622, 9.022, 17.706], [5.63, 1.503, 17.708], [1.624, 12.03, 17.708], [3.347, 7.517, 18.033], [7.355, 6.011, 18.04], [3.345, 10.524, 18.042], [7.358, 9.021, 18.034], [3.349, 1.508, 18.047], [7.359, 12.03, 18.037], [3.348, 4.508, 18.036], [7.36, 3.008, 18.047], [5.072, 6.014, 18.368], [1.064, 4.51, 18.373], [5.074, 9.023, 18.367], [1.064, 7.517, 18.368], [5.072, 12.029, 18.37], [1.063, 10.526, 18.366], [5.072, 3.006, 18.373], [1.062, 1.503, 18.372], [3.939, 6.013, 19.674], [-0.071, 4.509, 19.684], [3.938, 9.026, 19.676], [-0.072, 7.515, 19.675], [3.939, 12.03, 19.682], [-0.07, 10.526, 19.674], [3.941, 3.004, 19.686], [-0.068, 1.506, 19.686], [1.646, 9.023, 19.981], [5.656, 7.517, 19.98], [1.645, 12.03, 19.998], [5.655, 10.528, 19.957], [1.649, 3.004, 19.988], [5.658, 1.506, 19.988], [1.648, 6.012, 19.955], [5.656, 4.509, 19.995], [3.372, 7.521, 20.313], [7.386, 6.013, 20.33], [3.374, 10.526, 20.328], [7.381, 9.018, 20.312], [3.376, 1.502, 20.338], [7.379, 12.031, 20.316], [3.37, 4.508, 20.317], [7.386, 3.008, 20.34]]}}], "notes_on_the_results": {"notes": ["in cell 1 the two interfaces together are rich in the semiconductor's anions, as the search could choose among a face's endings and add atoms; a real contact with fewer to draw on could have another barrier", "the search could add or remove atoms at the chemical potentials given, as if from a reservoir, and the interface energy includes what that gained; had the two crystals been their only source, with pure elements left over, the same cells would give 2.61 J/m², or less if those elements reacted in turn", "the calculated gap is 0.2 to 0.4 eV narrower than the measured one"]}, "run_times": ["structure search with the learned potential PET-MAD, 5 runs (196 to 265 atoms): 979 to 1,693 s each on 16 vCPUs (AMD EPYC, Intel Xeon).", "r²SCAN relaxation in our DFT code (222 atoms): 425 s on 16 vCPUs (AMD EPYC).", "r²SCAN single point in our DFT code (222 atoms): 461 s on 60 vCPUs (AMD EPYC).", "r²SCAN relaxation in our DFT code (265 atoms): 624 s on 60 vCPUs (Intel Xeon).", "r²SCAN single point in our DFT code (265 atoms): 180 s on 60 vCPUs (Intel Xeon)."]}